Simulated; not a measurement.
{"material": "amorphous SiO₂/largely crystalline HfO₂ with an oxide layer of 75% Li and 25% Ga", "family": "dipole layers between amorphous silica and largely crystalline hafnia", "design": {"dopant": "Li", "codopant": "Ga", "share": 25}, "added_cations_1e14_per_cm2": {"Ga": 1.81, "Li": 5.44}, "method": "Learned potentials made this structure. NEP89 quenched the two films, and PET-MAD relaxed them, and then, with every mass set to 25 u, melted the middle of the stack at 5000 K, held it at 3200 K for 4.5 ps, cooled it to 1400 K in 9 ps and then to 100 K, and relaxed it. r²SCAN at 500 eV (PAW, Γ point, dipole correction) then relaxed it for up to 12 steps, towards 0.12 eV/Å. Atoms tagged 0 stayed where the potentials put them, and those tagged 2 moved as one body. The undoped stacks' and crystalline oxides' values were calculated beforehand in the DFT code, with the same PAW files. A threshold shift is the vacuum step of a blank, which is the same stack with a layer of HfO₂, less this stack's.", "check_against_measurements": "This method missed its check: for six elements, differences between mean shifts were 0.32 V off, where 0.25 was allowed and predicting no change gives 0.44. That supports a large change's direction, and not its size. The other quantities are unchecked. No measured shift was compared for Ga. No measured shift was compared for Li.", "limits": "There is no silicon channel, gate metal or fixed charge, and the layer was put at the interface by hand. The potentials have no explicit long-range electrostatics. PET-MAD's energies favour large dipoles more than r²SCAN's do, so it probably exaggerates differences between layers. The slab's free faces can set its gap. The melt's height is fixed by an assumed volume for each oxide, which the added thickness mostly repeats.", "note": "This is one small glass. Its step scatters from glass to glass by 0.6 to 1.2 V, depending on the layer, so only the mean of many is a prediction. A state's shares are as the DFT code divides it among the atoms, and another division would give other shares.", "zero_of_the_shifts": "The blank only adds HfO₂ to HfO₂, which should shift nothing, yet its vacuum step lies 0.26 ± 0.05 V from that of the stack with no layer, for an unknown cause. So the zero of these shifts is unsure by about that much, and those from the blank were mostly more negative than the measured ones.", "threshold_shift_of_all_cells_V": {"mean": -0.715, "standard_error": 0.075, "cells": 126, "mean_from_the_stack_with_no_layer": -0.449}, "r2SCAN": {"vacuum_step_hafnia_less_silica_eV": 0.133, "slab_gap_eV": 3.804, "highest_filled_state_shares": {"O": 0.95, "Si": 0.0, "Hf": 0.05, "Li": 0.0, "Ga": 0.0}, "lowest_empty_state_shares": {"O": 0.4, "Si": 0.01, "Hf": 0.57, "Li": 0.02, "Ga": 0.0}, "threshold_shift_V": -0.867, "largest_force_left_eV_per_angstrom": 0.115, "dopants": {"Ga": {"effective_coordination_number": 4.03, "oxygen_bond_angstrom": 1.846, "share_of_its_oxygens_on_Si": 0.25, "share_of_its_oxygens_on_Hf": 0.75}, "Li": {"effective_coordination_number": 2.73, "oxygen_bond_angstrom": 1.941, "share_of_its_oxygens_on_Si": 0.44, "share_of_its_oxygens_on_Hf": 0.78}}, "Si_O_Si_bridges": 44, "oxygens_on_one_Si": 8, "O_O_bonds": 0}, "structure_from_the_learned_potentials": {"cell_angstrom": [10.5, 10.5, 28.0], "elements": "O O Si O O O O O O O Si O O O Si Si O O Si Si O O Si Si O O Si O Si Si O Si Si Si Si Si O Si Si O Si O Si O O O O O Si O O O O O O Si O O O O O O O Si O O Si O O O O O O Hf Hf Hf O O O Hf O O O O O Hf O O O Hf Hf Hf O O O Hf O O O O O Hf O O O O O O O Hf O O O O Hf O Hf O O Hf Hf O O O Hf O O O O O Hf O Hf Hf Hf Hf O Hf O O O Hf O Hf Li O Ga O O Li Li Li Li O O Ga Li O", "tags": "10100010110100101111011010000011100011111111101011110000100000100001011122112221211122111112122221211212212122121111121221112222222111121112222111111111111111", "positions_angstrom": [[8.708, 8.459, 10.31], [10.096, 2.97, 6.298], [1.107, 9.76, 11.432], [10.276, 7.886, 8.421], [8.275, 9.634, 7.778], [0.673, 5.413, 7.54], [8.274, 4.652, 10.689], [6.567, 9.819, 5.633], [1.147, 6.258, 9.97], [1.032, 0.747, 12.056], [7.968, 6.648, 6.647], [7.05, 3.73, 13.798], [10.433, 0.871, 7.843], [6.603, 4.826, 8.639], [6.324, 7.525, 12.296], [10.237, 1.318, 6.288], [4.671, 3.097, 13.447], [8.876, 0.68, 11.841], [7.475, 0.988, 11.002], [2.314, 5.602, 10.893], [8.426, 7.992, 5.791], [3.595, 1.94, 11.363], [6.082, 3.224, 12.567], [3.906, 7.888, 8.197], [3.572, 6.642, 10.864], [9.047, 0.356, 5.664], [1.273, 0.52, 8.674], [5.052, 3.951, 6.818], [8.095, 9.594, 6.165], [8.754, 8.41, 8.73], [5.825, 4.139, 11.253], [3.777, 8.224, 11.103], [3.14, 2.65, 9.974], [2.573, 0.771, 6.134], [4.541, 2.48, 7.268], [5.128, 10.182, 6.298], [2.516, 9.018, 11.702], [10.167, 1.63, 12.239], [9.094, 8.059, 11.832], [9.518, 6.582, 12.325], [6.762, 5.105, 10.292], [5.055, 8.501, 12.023], [3.378, 2.048, 12.985], [2.805, 4.204, 10.221], [1.915, 5.498, 12.431], [2.347, 10.496, 7.569], [6.599, 1.766, 12.174], [4.578, 6.407, 8.048], [9.021, 3.315, 10.126], [10.166, 2.881, 11.18], [6.534, 6.577, 10.958], [7.915, 2.163, 9.942], [7.896, 7.128, 8.216], [5.435, 1.147, 6.98], [3.135, 2.264, 6.472], [9.962, 4.317, 7.26], [7.68, 8.363, 12.608], [4.354, 2.448, 8.875], [2.32, 7.533, 7.958], [6.473, 6.124, 6.29], [8.878, 5.3, 6.537], [1.109, 0.936, 5.453], [4.098, 8.752, 9.576], [0.96, 6.769, 8.434], [9.624, 3.639, 8.707], [4.681, 8.892, 7.184], [5.628, 5.337, 7.441], [1.864, 1.866, 9.361], [3.78, 10.468, 5.374], [10.435, 8.923, 12.132], [9.952, 2.126, 13.725], [0.973, 9.927, 9.815], [5.676, 5.652, 20.615], [6.931, 2.15, 22.196], [5.988, 3.157, 15.525], [5.4, 2.083, 18.49], [8.399, 5.655, 20.802], [5.677, 2.151, 20.614], [5.639, 0.402, 22.571], [0.334, 5.186, 18.456], [5.637, 7.407, 22.571], [6.274, 1.087, 15.01], [8.743, 1.459, 16.02], [7.545, 6.585, 16.268], [0.384, 3.903, 22.563], [9.516, 7.403, 21.09], [2.121, 2.877, 13.466], [7.228, 8.195, 18.472], [4.507, 3.862, 18.794], [1.964, 7.882, 16.213], [8.719, 7.795, 17.292], [6.933, 9.149, 22.196], [6.744, 0.529, 18.015], [3.152, 2.154, 20.811], [5.68, 9.148, 20.613], [9.514, 3.903, 21.088], [0.385, 0.402, 22.564], [8.588, 9.455, 16.09], [8.401, 9.152, 20.803], [2.44, 4.235, 15.721], [0.255, 8.702, 17.022], [4.263, 7.406, 21.101], [4.489, 2.044, 16.565], [8.081, 7.401, 22.62], [2.826, 3.903, 22.623], [4.581, 7.475, 18.914], [5.638, 3.905, 22.572], [10.196, 3.854, 16.813], [8.078, 3.903, 22.615], [1.676, 9.152, 22.196], [9.291, 3.994, 19.094], [0.384, 7.403, 22.564], [5.59, 9.169, 16.252], [1.077, 1.41, 15.973], [3.29, 4.973, 17.307], [3.788, 6.895, 16.204], [8.89, 2.63, 17.71], [0.427, 5.647, 20.607], [1.725, 6.349, 17.535], [1.677, 5.651, 22.195], [6.933, 5.653, 22.196], [2.851, 9.665, 16.279], [4.346, 0.403, 18.961], [6.919, 3.096, 17.303], [9.514, 0.404, 21.09], [3.149, 9.155, 20.811], [2.825, 0.404, 22.626], [3.15, 5.654, 20.809], [0.424, 2.151, 20.609], [8.08, 0.402, 22.618], [4.265, 0.404, 21.102], [9.828, 0.957, 18.408], [5.704, 6.883, 15.604], [10.303, 0.14, 16.668], [5.501, 9.146, 18.504], [4.266, 3.905, 21.099], [3.668, 0.672, 13.758], [4.282, 0.257, 15.572], [5.213, 4.907, 16.031], [0.426, 9.148, 20.609], [8.397, 2.152, 20.802], [1.678, 2.152, 22.195], [2.824, 7.403, 22.624], [0.764, 3.206, 15.05], [6.341, 6.387, 19.056], [5.914, 6.73, 13.658], [0.499, 6.224, 13.403], [6.683, 10.348, 10.323], [10.31, 4.775, 14.226], [8.73, 4.859, 13.232], [5.228, 10.391, 9.399], [1.757, 2.33, 19.24], [8.18, 1.584, 14.083], [9.669, 6.877, 18.76], [1.936, 4.028, 18.547], [7.253, 0.159, 16.275], [2.976, 4.593, 13.851], [1.215, 7.455, 14.507]]}, "structure_after_r2SCAN": {"cell_angstrom": [10.5, 10.5, 28.0], "elements": "O O Si O O O O O O O Si O O O Si Si O O Si Si O O Si Si O O Si O Si Si O Si Si Si Si Si O Si Si O Si O Si O O O O O Si O O O O O O Si O O O O O O O Si O O Si O O O O O O Hf Hf Hf O O O Hf O O O O O Hf O O O Hf Hf Hf O O O Hf O O O O O Hf O O O O O O O Hf O O O O Hf O Hf O O Hf Hf O O O Hf O O O O O Hf O Hf Hf Hf Hf O Hf O O O Hf O Hf Li O Ga O O Li Li Li Li O O Ga Li O", "tags": "10100010110100101111011010000011100011111111101011110000100000100001011122112221211122111112122221211212212122121111121221112222222111121112222111111111111111", "positions_angstrom": [[8.671, 8.453, 10.304], [10.096, 2.97, 6.298], [1.061, 9.715, 11.426], [10.276, 7.886, 8.421], [8.275, 9.634, 7.778], [0.673, 5.413, 7.54], [8.216, 4.584, 10.7], [6.567, 9.819, 5.633], [1.14, 6.255, 9.964], [0.952, 0.694, 12.053], [7.968, 6.648, 6.647], [6.928, 3.633, 13.758], [10.433, 0.871, 7.843], [6.603, 4.826, 8.639], [6.274, 7.478, 12.257], [10.237, 1.318, 6.288], [4.566, 2.981, 13.37], [8.807, 0.612, 11.723], [7.415, 0.946, 10.888], [2.294, 5.577, 10.883], [8.426, 7.992, 5.791], [3.528, 1.865, 11.294], [5.986, 3.152, 12.507], [3.906, 7.888, 8.197], [3.552, 6.615, 10.875], [9.047, 0.356, 5.664], [1.273, 0.52, 8.674], [5.052, 3.951, 6.818], [8.095, 9.594, 6.165], [8.754, 8.41, 8.73], [5.743, 4.117, 11.222], [3.74, 8.199, 11.104], [3.114, 2.647, 9.941], [2.573, 0.771, 6.134], [4.541, 2.48, 7.268], [5.128, 10.182, 6.298], [2.47, 8.976, 11.698], [10.072, 1.563, 12.182], [9.042, 8.013, 11.819], [9.437, 6.521, 12.272], [6.722, 5.068, 10.293], [5.029, 8.494, 12.001], [3.255, 1.964, 12.91], [2.804, 4.2, 10.186], [1.863, 5.421, 12.4], [2.347, 10.496, 7.569], [6.532, 1.722, 12.056], [4.578, 6.407, 8.048], [8.972, 3.276, 10.095], [10.12, 2.805, 11.122], [6.499, 6.558, 10.903], [7.873, 2.13, 9.844], [7.896, 7.128, 8.216], [5.435, 1.147, 6.98], [3.135, 2.264, 6.472], [9.962, 4.317, 7.26], [7.625, 8.314, 12.591], [4.354, 2.448, 8.875], [2.32, 7.533, 7.958], [6.473, 6.124, 6.29], [8.878, 5.3, 6.537], [1.109, 0.936, 5.453], [4.058, 8.741, 9.581], [0.96, 6.769, 8.434], [9.624, 3.639, 8.707], [4.681, 8.892, 7.184], [5.628, 5.337, 7.441], [1.836, 1.896, 9.305], [3.78, 10.468, 5.374], [10.39, 8.867, 12.109], [9.796, 2.066, 13.652], [0.976, 9.922, 9.806], [5.426, 5.478, 20.443], [6.68, 1.976, 22.024], [5.776, 3.033, 15.444], [5.17, 1.897, 18.345], [8.149, 5.48, 20.629], [5.426, 1.977, 20.442], [5.388, 0.227, 22.399], [0.13, 5.048, 18.317], [5.387, 7.233, 22.398], [6.111, 0.948, 14.86], [8.56, 1.294, 15.892], [7.429, 6.411, 16.044], [0.134, 3.729, 22.39], [9.265, 7.228, 20.917], [2.006, 2.81, 13.371], [6.957, 7.984, 18.246], [4.294, 3.684, 18.63], [1.821, 7.768, 16.119], [8.519, 7.632, 17.129], [6.683, 8.975, 22.024], [6.462, 0.302, 17.815], [2.901, 1.979, 20.638], [5.429, 8.974, 20.441], [9.263, 3.728, 20.916], [0.134, 0.228, 22.391], [8.405, 9.286, 15.924], [8.15, 8.978, 20.63], [2.32, 4.08, 15.65], [0.065, 8.544, 16.866], [4.013, 7.231, 20.928], [4.293, 1.886, 16.398], [7.83, 7.227, 22.447], [2.575, 3.729, 22.45], [4.325, 7.272, 18.707], [5.387, 3.731, 22.399], [10.016, 3.659, 16.687], [7.828, 3.728, 22.443], [1.425, 8.977, 22.024], [9.064, 3.852, 18.923], [0.133, 7.228, 22.391], [5.426, 8.955, 16.02], [0.898, 1.25, 15.848], [3.122, 4.879, 17.23], [3.603, 6.737, 16.019], [8.696, 2.451, 17.592], [0.176, 5.472, 20.434], [1.514, 6.212, 17.392], [1.427, 5.476, 22.023], [6.682, 5.478, 22.024], [2.75, 9.532, 16.237], [4.105, 0.227, 18.797], [6.719, 2.887, 17.205], [9.264, 0.229, 20.918], [2.898, 8.981, 20.638], [2.574, 0.229, 22.453], [2.899, 5.48, 20.637], [0.173, 1.976, 20.436], [7.83, 0.227, 22.446], [4.014, 0.229, 20.93], [9.591, 0.758, 18.278], [5.552, 6.786, 15.492], [10.113, -0.022, 16.528], [5.241, 8.965, 18.341], [4.015, 3.731, 20.927], [3.495, 0.555, 13.632], [4.142, 0.097, 15.422], [5.084, 4.793, 15.981], [0.175, 8.974, 20.436], [8.146, 1.978, 20.63], [1.427, 1.978, 22.022], [2.573, 7.229, 22.452], [0.639, 3.085, 14.99], [6.094, 6.208, 18.89], [5.816, 6.618, 13.55], [0.414, 6.129, 13.338], [6.623, 10.312, 10.197], [10.22, 4.714, 14.2], [8.558, 4.823, 13.377], [5.076, 10.444, 9.457], [1.528, 2.175, 19.08], [8.012, 1.52, 13.998], [9.441, 6.734, 18.612], [1.732, 3.905, 18.441], [7.076, -0.014, 16.1], [2.867, 4.51, 13.845], [1.139, 7.405, 14.372]]}, "run_times": ["melt and quench of 2 cells with the learned potential PET-MAD, 64 runs (158 atoms): 2,067 to 6,569 s each on 4 vCPUs (AMD EPYC, Intel Xeon).", "r²SCAN relaxation, 126 runs (158 atoms): 96 to 869 s each on 16 vCPUs (AMD EPYC, Intel Xeon).", "HSE06 single point, 4 runs (158 atoms): 362 to 880 s each on 16 vCPUs (AMD EPYC, Intel Xeon)."]}